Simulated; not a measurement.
{"formula": "La3Cu3Bi4", "space_group": "I-43d", "property": "Bader charges", "method": {"name": "r²SCAN+rVV10, with Bader's analysis of the density", "program": "our DFT code", "known_error": "In our tests on over 100 crystals, our DFT code's and VASP's mean charges of an element differed by 0.01 e in the median, and by about 0.3 e at most, in perchlorates, where our DFT code's match a calculation with all the electrons."}, "notes": ["A Bader charge is not an oxidation state: in a salt it's usually smaller, and in an alloy it also counts how the atoms share the space.", "Our own script averages the atoms' charges, and gives any maximum of the density on a bond between two like atoms of a non-metal or metalloid to those atoms.", "The values leave out spin–orbit coupling.", "The remaining notes are on the crystal's structure and ground state.", "The ground state's band edges weren't searched for again with spin–orbit coupling, so its gap with that may be too wide. The ground state's two gaps alone don't show whether spin–orbit coupling has inverted the bands.", "With spin–orbit coupling a gap in r²SCAN+rVV10 is usually too narrow, unless the bands are inverted, so it needn't be nearer the real one than the gap without."], "caution": "The crystal's structure or ground state is in some doubt; see the notes after the results.", "structure": {"cell": {"a": 10.024}, "sites": [["La", "12a", 0.375, 0, 0.25], ["Cu", "12b", 0.875, 0, 0.25], ["Bi", "16c", 0.0805, 0.0805, 0.0805]], "relaxed_in": "r²SCAN+rVV10", "starting_structure": "a calculated one from the Materials Project"}, "values": {"mean_charges_e": {"La": 1.48, "Cu": -0.41, "Bi": -0.8}, "mean_basin_volumes_Å3": {"La": 22.8, "Cu": 17.1, "Bi": 33.0}}, "ground_state": {"method": "r²SCAN+rVV10", "program": "our DFT code", "energy_above_hull_meV_per_atom": 8, "magnetic_order": "none"}, "notes_on_the_results": {"notes": ["The remaining notes are on the crystal's structure and ground state.", "In r²SCAN+rVV10, a gap as narrow as this crystal's is often half the real one, or less."]}, "run_times": {"this_property": ["Our DFT code, r²SCAN+rVV10 single point with Bader charges (20 atoms, 5×5×5 k-mesh): 61 s on 4 vCPUs (AMD EPYC)."]}}